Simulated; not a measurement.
{"formula": "CaYCuTe2Se", "space_group": "Cmcm", "property": "relaxed structure and formation energy", "method": {"name": "r²SCAN+rVV10", "program": "dft", "known_error": "On compounds with a large volume per atom in our tests, it missed measured formation enthalpies by 0.06 eV per atom and volumes by 1.7% on average. Its competing phases and elements may have used any of our builds. Put on one zero, their energies agreed within 0.13 meV per atom in nine of ten, but about one magnetic run in fifty ended in another state."}, "notes": ["A learned potential took the relaxation's first steps, and DFT finished it. No distortion of lower symmetry was looked for, except any that an order of spins or orbitals brings, so the crystal may be unstable against one.", "The values with spin–orbit coupling rest on a further run, with no atom moved. All the others leave it out.", "The hull is built from a list of measured and predicted phases of these elements, in the same method. Most of those were relaxed by a learned potential and then loosely by DFT, which in a few left the potential's cell as it was.", "In our tests the cohesive energies of 22 transition metals missed by 0.4 eV per atom on average, and a compound carries its elements' errors in proportion.", "Our list of phases has no other structure of this formula, so none was compared.", "r²SCAN+rVV10 puts Cu's and Ag's filled d levels too high, so such a compound's gap is typically 0.6 to 1.1 eV too narrow, and can close.", "With spin–orbit coupling a gap in r²SCAN+rVV10 is usually too narrow, so it needn't be nearer the real one than the gap without."], "structure": {"cell": {"a": 4.175, "b": 13.958, "c": 10.667}, "sites": [["Ca", "4c", 0, 0.2668, 0.25], ["Y", "4a", 0, 0, 0], ["Cu", "4c", 0, 0.5219, 0.25], ["Te", "8f", 0, 0.3513, 0.5694], ["Se", "4c", 0, 0.9219, 0.25]], "relaxed_in": "r²SCAN+rVV10", "before_relaxation": {"source": "a calculated one from the Open Quantum Materials Database", "space_group": "Cmcm", "cell": {"a": 4.191, "b": 14.057, "c": 10.701}, "sites": [["Ca", "4c", 0, 0.2657, 0.25], ["Y", "4a", 0, 0, 0], ["Cu", "4c", 0, 0.5226, 0.25], ["Te", "8f", 0, 0.3499, 0.5682], ["Se", "4c", 0, 0.9209, 0.25]]}}, "values": {"formation_energy_eV_per_atom": -1.465, "energy_above_hull_meV_per_atom": 36, "cohesive_energy_eV_per_atom": 4.53, "band_gap_eV": 0.79, "gap_is_direct": false, "least_direct_gap_eV": 1.17, "density_g_per_cm3": 5.63, "volume_Å3_per_atom": 25.9, "magnetic_order": "none", "formation_energy_with_spin_orbit_eV_per_atom": -1.459, "band_gap_with_spin_orbit_eV": 0.66, "least_direct_gap_with_spin_orbit_eV": 1.04, "dimensions_of_bonding": 3, "is_polar": false, "nearest_neighbours_Å": {"Cu–Se": 2.51, "Cu–Te": 2.62, "Y–Se": 2.88, "Ca–Se": 3.01}, "neighbours": {"Ca": "2 Se at 3.01 Å, 6 Te (4 at 3.28 and 2 at 3.61 Å) and 1 Cu at 3.56 Å", "Y": "2 Se at 2.88 Å, 4 Te at 3.04 Å and 4 Cu at 3.40 Å [YSe₂Te₄ octahedron, angles 87 to 93°]", "Cu": "2 Se at 2.51 Å, 2 Te at 2.62 Å and 4 Y at 3.40 Å [CuSe₂Te₂ tetrahedron, angles 95 to 112°]", "Te": "1 Cu at 2.62 Å, 2 Y at 3.04 Å and 3 Ca (2 at 3.28 and 1 at 3.61 Å)", "Se": "2 Cu at 2.51 Å (112° apart), 2 Y at 2.88 Å and 2 Ca at 3.01 Å"}, "lowest_mixture_of_other_formulas": [{"formula": "CaTe", "space_group": "Fm-3m", "share_of_atoms": 0.333, "formation_energy_eV_per_atom": -1.927, "structure_is_from": "the Materials Project"}, {"formula": "Y2Se3", "space_group": "Fddd", "share_of_atoms": 0.278, "formation_energy_eV_per_atom": -2.192, "structure_is_from": "the Materials Project"}, {"formula": "Cu7Te4", "space_group": "P-3m1", "share_of_atoms": 0.229, "formation_energy_eV_per_atom": -0.071, "structure_is_from": "OQMD"}, {"formula": "Y2Te3", "space_group": "Fddd", "share_of_atoms": 0.139, "formation_energy_eV_per_atom": -1.685, "structure_is_from": "the Materials Project"}, {"formula": "Cu", "share_of_atoms": 0.021}], "energy_above_that_mixture_meV_per_atom": 36}, "notes_on_the_results": {"notes": ["Through its 6 Te and 2 Se, Ca shares faces with 2 Ca, edges with 4 Ca, 6 Y and 3 Cu, and corners with 4 Y and 4 Cu. Through its 4 Te and 2 Se, Y shares edges with 6 Ca, 2 Y and 4 Cu, and corners with 4 Ca and 2 Y (Y–Se–Y 136°). Through its 2 Te and 2 Se, Cu shares edges with 3 Ca and 4 Y, and corners with 4 Ca and 2 Cu (Cu–Se–Cu 112°).", "The formation energy is relative to fcc Ca, hcp Y (ferromagnetic in r²SCAN+rVV10, unlike the real metal; the moments lower that metal by about 40 meV per Y atom), fcc Cu, trigonal Te and trigonal Se.", "No moments survive from a start with parallel spins.", "The band gap is indirect, from Γ to the zone-boundary point k = (0, 1, 0). The least direct gap lies at Γ. Here k is in the reciprocal axes of the conventional cell."]}, "run_times": {"relaxation_and_ground_state": ["The learned potential PET-MAD, first guess at the structure, which DFT may not use (12 atoms): 16 s on 4 vCPUs (AMD EPYC).", "r²SCAN+rVV10 single point, 3 runs (12 atoms): from 13 s (48 k-points) to 25 s (144 k-points) on 4 vCPUs (AMD EPYC), summing to 59 s.", "r²SCAN+rVV10 single point (12 atoms, 192 k-points): 11 s on 16 vCPUs (AMD EPYC).", "r²SCAN+rVV10 relaxation (12 atoms, 81 k-points, 6 steps): 15 s on 16 vCPUs (AMD EPYC).", "r²SCAN+rVV10 single point with band energies (12 atoms, 96 k-points, bands at 99 k-points): 22 s on 16 vCPUs (AMD EPYC).", "r²SCAN+rVV10 single point with band energies (12 atoms, 96 k-points, bands at 8 k-points): 22 s on 4 vCPUs (AMD EPYC).", "r²SCAN+rVV10+SOC single point with band energies, 2 runs (12 atoms, 48 k-points): 24 s (bands at 10 k-points) and 25 s (with a search for the band edges over many further k-points) on 16 vCPUs (AMD EPYC).", "Together these used 32 vCPU-minutes."]}}